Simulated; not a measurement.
{"step": "CH2NH* → CHNH* + H*", "face": "PtSi(011)", "about": "Part of a network of reactions for the thermal atomic layer deposition of PtSi on itself. The slab was cut from the crystal at rev-vdW-DF2's lattice (a = 5.657, b = 3.626, c = 5.967 Å), and is 8.2 Å thick, with its lowest 50% of atoms held and Si outermost. In rev-vdW-DF2 it had the lowest surface energy of 37 endings of 9 low-index faces that aren't polar, each in its smallest cell, at chemical potentials midway between those of the film's equilibria with its two neighbouring solids. In rev-vdW-DF2's tests of this slab with Cl, CO and an adatom, a finer k-mesh than the energies' moved an energy of adsorption by up to 0.02 eV (1.4%), and more held layers by 0.11 eV (9.7%), where the percentages are of those energies' mean size.", "method": "Plane-wave PAW DFT in our DFT code. rev-vdW-DF2 made the structures and vibrations, from starts that learned potentials proposed, and r²SCAN+rVV10, optB88-vdW and RPBE are single points on those structures. optB88-vdW is close kin to rev-vdW-DF2, so their agreement shows little, and RPBE has no dispersion, so it binds large fragments too weakly. A star marks what is adsorbed. Each fragment is alone in its cell on a clean face, where a film that grows is crowded and rough. Energies are electronic, with no zero-point energy unless they say so. The slab is Pt48Si48, with its lowest 48 atoms held, in a cell of 1.58 nm² by 25 Å, with a dipole correction. Its k-mesh is 2×2 shifted for structures and 2×2 shifted for energies, which are extrapolated from a Gaussian smearing of 0.2 eV. Each energy had a search for lower electronic states. rev-vdW-DF2's also tested for a magnet, and the other methods have spin only where it found one. Wavenumbers are with the slab held still, so by the reduced mass the stretch of a bond to one of its atoms is too low, by up to about half where that atom is much the lighter. Reactants and products are each at their lowest found, and apart, from runs that aren't among those timed here. Free molecules and solids were relaxed in rev-vdW-DF2 too, in cells and meshes of their own, and each method has one cutoff for them and the slab. Atoms count as bonded within 1.22 times the sum of their covalent radii plus 0.1 Å, and hollows of different stacking aren't told apart.", "search": "The learned potential PET-MAD began 18 scans and 40 guesses with the bonds half made, and refined the lowest, which it also tried at 24 other places. Another learned potential climbed from 32 copies of the lowest tops. DFT tried 3 of the lowest paths, and a lower one may exist. Moves between sites and conformers are taken to be faster than the step. One calculator jumped between all these structures, which is the likely cause of any warning on its trajectory's energy.", "known_errors": ["Against 15 barriers of small molecules on Ru, Rh, Ir and NiAl, derived from measurements (three are those of functionals that match molecular beams, one of them RPBE), the mean absolute error was 0.41 eV (46% of the mean size) in rev-vdW-DF2, 0.50 (55%) in r²SCAN+rVV10, 0.35 (39%) in optB88-vdW and 0.16 (18%) in RPBE. On average rev-vdW-DF2 put the 7 from the gas 0.56 eV (77%) too low, the 5 splittings on the surface 0.29 eV (31%) too low and the 3 recombinations 0.28 eV (22%) too high. In rev-vdW-DF2, 29 differences between them of over 0.2 eV (0.87 on average) were 58% off, and 86% had the right sign. So rev-vdW-DF2 missed our pass mark (0.2 eV and 25%, with differences under 50% off and 85% right in sign). RPBE met it. Trends between faces are barely tested. No measured case had a halogen, a precursor or a large ligand, or was on Mo or a silicide.", "A random 162 steps were searched again on PET-MAD alone, about three times as hard and from another seed. In rev-vdW-DF2 its top was over 0.1 eV lower (about 14% of a typical barrier) in 24, and that much higher in 11. Only 10 of the lower ones were converged saddles that lead to the products, and those were at most 0.5 eV lower.", "As a test of the program alone, VASP made r²SCAN+rVV10 single points on the same structures for 1099 steps of smaller fragments without spin. Its barriers differed from our DFT code's by a mean 0.004 eV (0.6% of their mean size), and by at most 0.03."], "outcome": "The top is a saddle that was converged on DFT's forces, with a negative curvature along its mode. DFT relaxations from its two sides gave the structures before and after it. Those could stop at 0.05 eV/Å, so either may be a shelf and no true minimum.", "top_above_the_reactants_eV": {"rev-vdW-DF2": 1.14, "r²SCAN+rVV10": 1.18, "optB88-vdW": 1.23, "RPBE": 1.29, "range": "0.15 eV, 12% of their mean size (0.09 eV without RPBE)"}, "top_above_the_free_molecule_eV": {"rev-vdW-DF2": -0.88, "r²SCAN+rVV10": -1.16, "optB88-vdW": -0.77, "RPBE": -0.19, "range": "0.97 eV, 129% of their mean size (0.39 eV without RPBE)", "signs": "agree"}, "reaction_energy_eV": {"rev-vdW-DF2": 0.39, "r²SCAN+rVV10": 0.33, "optB88-vdW": 0.44, "RPBE": 0.49, "range": "0.16 eV, 39% of their mean size (0.11 eV without RPBE)", "signs": "agree"}, "rates": {"about": "By transition-state theory, at kT/h over the highest in free energy of the top and the two sides, with no tunnelling, diffusion or count of equivalent paths. Where two fragments meet, a constant is per site, and is to be multiplied by both coverages. The adsorbate's atoms vibrate harmonically on a rigid slab, with imaginary modes and those under 50 cm⁻¹ raised to that, which understates the entropy of what is loosely bound.", "°C": [200, 300, 400], "forward": {"rev-vdW-DF2_zero_point_change_to_the_top_eV": -0.13, "rev-vdW-DF2_prefactor_over_the_top_at_300_°C_per_s": "2.9e+12", "log10_rate_constant_per_s": {"rev-vdW-DF2": [1.7, 3.6, 5.0], "r²SCAN+rVV10": [1.2, 3.2, 4.6], "optB88-vdW": [0.8, 2.8, 4.3], "RPBE": [0.2, 2.3, 3.9], "range": [1.5, 1.3, 1.1], "range_without_RPBE": [0.9, 0.8, 0.7]}}, "backward": {"rev-vdW-DF2_zero_point_change_to_the_top_eV": -0.02, "rev-vdW-DF2_prefactor_over_the_top_at_300_°C_per_s": "5.7e+12", "log10_rate_constant_per_s": {"rev-vdW-DF2": [5.1, 6.4, 7.4], "r²SCAN+rVV10": [3.9, 5.4, 6.5], "optB88-vdW": [4.6, 6.1, 7.1], "RPBE": [4.5, 6.0, 7.0], "range": [1.2, 1.0, 0.9], "range_without_RPBE": [1.2, 1.0, 0.9]}}, "from_the_gas": {"about": "Of an ideal gas that is trapped at every collision, and then either leaves or takes this step, on 15 sites a nm².", "collisions_per_site_and_s_at_10_Pa": [15000.0, 14000.0, 13000.0], "log10_chance_per_collision": {"rev-vdW-DF2": [0.0, 0.0, 0.0], "r²SCAN+rVV10": [0.0, 0.0, 0.0], "optB88-vdW": [0.0, 0.0, 0.0], "RPBE": [-2.2, -2.6, -2.8], "range": [2.2, 2.6, 2.8], "range_without_RPBE": [0.0, 0.0, 0.0]}}}, "in_rev-vdW-DF2": {"apart": {"CH2NH*": "C to 1 Si; N to 1 Si", "CHNH*": "C to 1 Pt and 1 Si; N to 1 Si", "H*": "H to 1 Si"}, "along_the_path": {"before": {"eV_against_the_top_on_the_structures_mesh": -0.53, "parting_C1–H2_Å": 1.1, "bonded": "C to 1 Pt; N to 1 Si"}, "top": {"eV_against_the_top_on_the_structures_mesh": 0.0, "parting_C1–H2_Å": 1.55, "bonded": "C to 1 Pt; H to 1 Si; N to 1 Si"}, "after": {"eV_against_the_top_on_the_structures_mesh": -0.6, "parting_C1–H2_Å": 3.11, "bonded": "C to 1 Pt; H to 1 Si; N to 1 Si"}}, "at_the_top": {"bonds_to_the_slab_Å": {"C1–Pt(s)": [2.16], "H2–Si(s)": [1.63], "N4–Si(s)": [1.79]}, "own_bonds_Å": {"C1–H3": 1.1, "C1–N4": 1.36, "N4–H5": 1.02}, "bader_charge_e": -1.02, "bader_charges_e": {"C1": 0.33, "H2": -0.38, "H3": 0.08, "N4": -1.44, "H5": 0.39}, "work_function_eV": {"clean": 5.07, "with_it": 4.56}, "d_band_centre_of_the_bonded_atoms_when_clean_eV": -3.52, "largest_move_of_a_slab_atom_Å": 0.14, "wavenumbers_cm-1": "906i 179 265 357 474 550 614 860 957 1090 1230 1309 1570 3003 3392", "structure_Å": "C1 0.00 0.00 1.19; H2 0.50 -1.45 1.40; H3 -0.80 -0.10 1.93; N4 1.02 0.87 1.43; H5 1.25 1.18 2.38; Pt(s) -0.20 -0.04 -0.97; Si(s) 0.69 -2.15 -0.06; Si(s) 1.83 1.16 -0.13"}}, "notes": ["No barrier was sought between the gas and its adsorbed state."], "run_times": ["a search for a fragment's poses with the learned potential PET-MAD (101 atoms): 214 s on 16 vCPUs (AMD EPYC).", "a search for a step's saddles with the learned potential PET-MAD (101 atoms): 969 s on 16 vCPUs (AMD EPYC).", "rev-vdW-DF2 search for a saddle and its ends in our DFT code, with the learned potential PET-MAD choosing the steps (101 atoms): 935 s on 16 vCPUs (AMD EPYC).", "rev-vdW-DF2 relaxation of a slab in our DFT code (96 atoms): 43 s on 16 vCPUs (AMD EPYC).", "rev-vdW-DF2 single point on a slab in our DFT code, with a search for lower electronic states, 3 runs (96 to 101 atoms): 25 to 295 s each on 16 vCPUs (AMD EPYC).", "r²SCAN+rVV10 single point on a slab in our DFT code, with a search for lower electronic states, 2 runs (96 to 101 atoms): 137 to 243 s each on 16 vCPUs (AMD EPYC).", "optB88-vdW single point on a slab in our DFT code, with a search for lower electronic states, 2 runs (96 to 101 atoms): 42 to 48 s each on 16 vCPUs (AMD EPYC).", "RPBE single point on a slab in our DFT code, with a search for lower electronic states, 2 runs (96 to 101 atoms): 25 to 27 s each on 16 vCPUs (AMD EPYC).", "searches for saddles and their ends with a learned potential, and not DFT (101 atoms): 14 s on one shared H100.", "rev-vdW-DF2 force constants of an adsorbate by finite differences in our DFT code (101 atoms): 1,540 s on 16 vCPUs (Intel Xeon)."]}